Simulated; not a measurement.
{"formula": "BaMgO2", "space_group": "P4/nmm", "property": "point defect", "of": {"defect": "F on O's site", "site": ["O", "2c", 0.25, 0.25, 0.6609]}, "method": {"name": "r²SCAN supercell at one k-point, searched from several starting structures in PBEsol, relaxed in VASP, given its energies by single points in our DFT code, corrected for its size, and set against HSE06's band edges", "program": "VASP 6.6.1 for the supercells' structures, with our DFT code for their energies, our DFT code for the band edges and the permittivity, and pydefect 0.10.1 for the correction", "known_error": "Twenty donors' levels were 0.15 eV from measured ones on average, but the seven deeper than 0.1 eV were 0.4 off and the worst 1.4; formation energies were 0.5 eV off for Schottky and Frenkel pairs, nearly all in halides, and a like calculation of neutral oxygen vacancies was 0.8 eV off. All those tests but the oxygen vacancies' had VASP's energies for the supercells, and not our DFT code's. The cells weren't relaxed again in our DFT code, which would usually change the energies only slightly."}, "notes": ["The remaining notes are on the crystal's structure and ground state.", "The gap in r²SCAN is typically 20 to 30% too narrow, by our tests."], "caution": "Some of these results are doubtful; see the notes after them.", "values": {"host_band_gap_eV": 4.19, "stable_charges": [1, 0], "further_charges_may_be_stable": true, "transition_levels": [{"charges": "+1/0", "above_valence_band_eV": 4.17, "below_conduction_band_eV": 0.02, "kind": "shallow donor"}], "formation_energy_with_fermi_level_at_valence_band_top_eV": {"+1": -3.03, "0": 1.14}, "formation_energy_with_fermi_level_in_mid_gap_eV": -0.93, "growth_for_these_energies": {"favours_the_defect": "most", "chemical_potentials_from_elements_at_0_K_eV": {"F": -6.25, "O": -5.46}, "in_equilibrium_with": ["the phases into which the crystal would decompose, in its place", "solid BaO from the Materials Project", "solid BaF₂ from the Materials Project", "solid Ba₂O from our own calculations"]}}, "structure": {"origin_choice": 2, "cell": {"a": 3.935, "c": 7.799}, "sites": [["Ba", "2c", 0.25, 0.25, 0.3227], ["Mg", "2c", 0.25, 0.25, 0.921], ["O", "2a", 0.75, 0.25, 0], ["O", "2c", 0.25, 0.25, 0.6609]], "relaxed_in": "r²SCAN", "starting_structure": "a calculated one from the Alexandria database"}, "ground_state": {"method": "r²SCAN", "program": "our DFT code", "energy_above_hull_meV_per_atom": 35, "magnetic_order": "none"}, "notes_on_the_results": {"notes": ["Charges from +1 to −1 were calculated, in a supercell of 64 atoms whose images lie 11.1 Å apart. There, at one mean-value k-point, away from Γ, VASP relaxed ten defect structures with PBEsol, and then, with r²SCAN, the best at each charge that the defect held. A relaxation stops, often at its first step in the second functional, once it is predicted to gain under 4 meV more in the first or 8 meV in the second, and that gain is counted. One that runs out of steps may have up to 50 meV left. The size correction (after Kumagai and Oba) uses a static permittivity of 19.3 to 19.4 by axis. Of two sites it is on the one that is lowest at a charge of +1, by 0.18 eV in PBEsol. Its other charges were started only there, and on another site its levels may differ.", "Aligned by the mean electrostatic potential, HSE06's valence-band top lies 0.80 eV below r²SCAN's, and its conduction-band bottom 0.25 eV above r²SCAN's, whose gap is 3.14 eV with the supercell's settings. Unless it is said below, a deep level stays put while those edges move, so its depth changes by that edge's shift.", "The formation energies and levels are from single points in our DFT code with r²SCAN, at the same k-point, on the structures that VASP relaxed: the perfect cell's and the defect's at a charge of +1. The elements' energies are our DFT code's too, as the chemical potentials are. The structures, the spins, the orbitals that decide which states count and the band masses are VASP's. So are r²SCAN's own gap and band edges above.", "The level (+1/0) is shallow: no deeper state of its electron was found by a search that began in PBEsol, and a hydrogen-like model with a calculated band mass of 0.49 free-electron masses binds it by roughly 0.018 eV.", "At a charge of +1, it has 1 Mg at 2.04 Å and 5 Ba at 2.84 to 2.87 Å, where O had 1 Mg at 2.03 Å and 5 Ba at 2.64 to 2.79 Å.", "These energies put the crystal 35 meV per atom above its competing phases of other formulas, so it is taken as level with them, which narrows the chemical potentials' range or fixes them.", "At a charge of −1 the extra electrons spread widely from each of the search's usual starting structures that settled in PBEsol, whose conduction band lies too low. So three distorted starting structures were relaxed again at a k-point where that band lies 0.69 eV higher. None gave a settled structure with those electrons localised in the gap. A DX centre isn't ruled out.", "F₂ and O₂ are taken as no richer than at 1000 K and 1 bar, and all else is at 0 K. With the Fermi level less than 3.03 eV above the valence-band top its energy is below zero, so it would form until it had pushed the Fermi level back.", "Only the nearest neighbours are listed, so longer bonds may be left out. HSE06 often makes so wide a gap too narrow, by a few tenths of an eV or, in the widest, by over 2 eV, so levels may lie further from one edge or both than is given, and one just inside the true gap may be missed. The edges' error also passes into the formation energies of charged states, and of those with a shallow or localised carrier."]}, "run_times": {"this_property": ["Our DFT code, r²SCAN single point (8 atoms, 64 k-points): 3 s on 4 vCPUs (AMD EPYC).", "Our DFT code, HSE06 single point with band energies (8 atoms, 75 k-points, bands at 3 k-points): 34 s on 16 vCPUs (Intel Xeon).", "Our DFT code, r²SCAN single point with band energies (8 atoms, 144 k-points, bands at 4 k-points): 4 s on 4 vCPUs (AMD EPYC).", "Our DFT code, r²SCAN DFPT Γ-point phonons, permittivity and Born charges with their ground state (8 atoms, 64 k-points, further k-points of its own for the field's response): 36 s on 4 vCPUs (AMD EPYC).", "pydefect, finite-size charge corrections, 10 runs: 2 s each on 4 vCPUs (Intel Xeon), summing to 20 s.", "Our DFT code, r²SCAN single point, 2 runs (64 atoms, 1 k-point): 44 s and 67 s (charged cell) on 4 vCPUs (Intel Xeon).", "Its runs, timed or not, include those on the perfect crystal, and any on an element, but not those behind its hull of competing phases."]}}